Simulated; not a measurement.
{"formula": "FeP4", "space_group": "P2_1/c", "property": "effective masses", "method": {"name": "r²SCAN without spin–orbit coupling or phonons, as the bare bands' conductivity masses, averaged over each edge's carriers at 300 K", "program": "The DFT code and BoltzTraP2 26.3.1", "known_error": "We have no test on the edges of a gap that may lie between d levels, whose masses depend strongly on the functional."}, "notes": ["A carrier's mass is the harmonic mean over directions.", "The distance to the next band is the least at one k-point, among the states within 0.1 eV of the edge.", "Coordinates of k are in the reciprocal axes of the conventional cell.", "The remaining notes are on the crystal's structure and ground state.", "A real form can lie above another if it is made at high pressure or temperature. DFT can also misrank two forms, as r²SCAN puts rutile above anatase, and hcp Co above bcc.", "r²SCAN puts the magnetic metals Cr, Fe and Co too low in energy beside many of their compounds, so one that has been made can seem unstable, most of all where that element is among its competing phases.", "The gap in r²SCAN is typically 20 to 30% too narrow, by our tests."], "caution": "Some of these results are doubtful; see the notes after them.", "structure": {"cell": {"a": 4.615, "b": 13.641, "c": 6.997, "beta": 101.57}, "sites": [["Fe", "2a", 0, 0, 0], ["Fe", "4e", 0.1426, 0.1695, 0.3812], ["P", "4e", 0.0725, 0.7249, 0.8644], ["P", "4e", 0.1961, 0.5535, 0.2506], ["P", "4e", 0.2636, 0.6129, 0.6953], ["P", "4e", 0.3455, 0.1072, 0.1465], ["P", "4e", 0.3686, 0.056, 0.5706], ["P", "4e", 0.4927, 0.2195, 0.9686]], "relaxed_in": "r²SCAN", "starting_structure": "a calculated one from the Materials Project"}, "values": {"electron_mass_mₑ": 0.81, "electron_masses_by_direction_mₑ": {"along b": 0.56, "at 33° from the normal to the ab plane": 0.75, "at 33° from a": 1.7}, "electron_density_of_states_mass_mₑ": 1.3, "effective_density_of_conduction_states_at_300_K_per_cm3": 3.7e+19, "conduction_bottom_at": "near k = (0.22, 0, −0.28)", "distance_to_the_next_conduction_band_eV": 0.0, "hole_mass_mₑ": 1.3, "hole_masses_by_direction_mₑ": {"at 21° from c": 0.73, "along b": 1.6, "at 21° from the normal to the bc plane": 2.8}, "hole_density_of_states_mass_mₑ": 2.1, "effective_density_of_valence_states_at_300_K_per_cm3": 7.8e+19, "valence_top_at": "near k = (0.18, 0, −0.43)", "distance_to_the_next_valence_band_eV": 0.02}, "ground_state": {"method": "r²SCAN", "program": "dft", "energy_above_hull_meV_per_atom": 6, "magnetic_order": "none"}, "notes_on_the_results": {"notes": ["HSE06 puts the valence top at zone-boundary point k = (0.5, 0, 0), so the holes' masses may differ from these.", "The remaining notes are on the crystal's structure and ground state.", "The crystal lies 6 meV per atom above another structure of this formula, a measured one (COD 1539808) in space group C2/c."]}, "run_times": {"this_property": ["r²SCAN single point with band energies, 6 runs (30 atoms, 20 k-points): from 11 s (bands at 48 k-points) to 57 s (bands at 320 k-points) on 16 vCPUs (AMD EPYC), summing to 4.0 min.", "r²SCAN single point with band energies (30 atoms, 20 k-points, bands at 2 k-points): 17 s on 4 vCPUs (AMD EPYC).", "BoltzTraP2, band interpolation and Boltzmann transport (30 atoms, 13 bands, 715 irreducible k-points): 37 s on 4 vCPUs (AMD EPYC).", "Together these used 67 vCPU-minutes."]}}